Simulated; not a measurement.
{"material": "amorphous Sc₀.₇Mg₀.₃O₁.₃₅ on GaN", "family": "amorphous insulators on GaN and silicon carbide", "design": {"channel": "GaN", "host": "Sc", "guest": "Mg", "share": 0.3, "nitrogen": 0}, "what": "one cell of amorphous Sc₀.₇Mg₀.₃O₁.₃₅", "formula": "Mg14Sc34O65", "method": "Quenched from the melt with the learned potential PET-MAD, which also gave the vibrations, and relaxed with its cell in r²SCAN (our DFT code). The gap with vibrations is from one snapshot, so its difference from the gap at rest is noisy. A gap is at Γ. It passes over one filled level for every 20 anions, and up to as many empty ones that are spread over fewer than ten atoms. Our DFT code is version 0.2.0, and VASP is version 6.6.1, in our patched build r10. PET-MAD gives forces in two ways, as the gradient of its energy and by a quicker direct prediction, which needn't agree with it. This cell was quenched with the gradient, and the glasses in the method's own check against measurements with the direct forces. The optical permittivity is from r²SCAN in VASP.", "check_against_measurements": {"summary": "Barriers for holes were compared with 18 photoemission values from three groups, mostly of simple oxides on GaN. A change of insulator within one group's values was 0.63 eV off, against 1.03 eV for predicting no change, but among the metal oxides alone it was hardly better than predicting no change. Barriers for electrons failed the same check (1.6 eV off, no better than no change), and oxynitrides, the interface's own dipole and the other properties are unchecked.", "properties": {"barrier for holes": {"bar": "missed, with an error in a change of 0.63 eV, where 0.5 was allowed and predicting no change gives 1.03", "least_change_taken_as_resolved": "0.65 eV"}}, "failed": {"barrier for electrons": "an error in a change of 1.63 eV, against a bar of 0.50 and 1.60 for predicting no change"}}, "known_limit": "Against 12 measured cases on GaN and SiC, ten of this method's conduction edges were within about 0.8 eV, as often high as low. MgO's was about 3 eV too low, and that of an oxide of Al and Ti 1.5 eV too high. So a change in the barrier for electrons between insulators was no better than predicting none.", "caveats": ["By our own rule, a cell is partly crystallised if its cations' strongest Bragg peak is over half a perfect crystal's. Glassy ones have 0.15 to 0.4 of it, and some lie between.", "The hybrid's gaps of these glasses can miss those of real films by about 2 eV either way. Silica's is 9.9 eV against a measured 8.9 (Afanas'ev and Stesmans, 2000), and MgO's barriers on GaN are 2.3 eV for holes and 0.1 for electrons, against a measured 1.2 and 2.8 (Supardan and colleagues, 2019)."], "quench_ps": 13.8, "partly_crystallised": false, "density_g_cm3": 3.508, "optical_permittivity_zz": 3.843, "gap_ev": {"r2scan": 4.263, "hse06": 5.351, "dielectric_dependent_pbe0": 6.193, "dielectric_dependent_pbe0_with_vibrations": 5.957}, "cations": {"Mg": {"anions_around": 4.786, "median_bond_angstrom": 2.025}, "Sc": {"anions_around": 5.676, "median_bond_angstrom": 2.091}}, "largest_force_left_ev_angstrom": 0.037, "structure_from_learned_potential": {"lattice_angstrom": [[11.14, 0.0, 0.0], [0.0, 11.14, 0.0], [0.0, 0.0, 11.14]], "sites_fractional": [["Sc", 0.3514, 0.5689, 0.7688], ["Mg", 0.428, 0.5281, 0.4351], ["Sc", 0.5348, 0.4314, 0.9267], ["O", 0.2761, 0.2897, 0.625], ["O", 0.6641, 0.8741, 0.4909], ["O", 0.7902, 0.4732, 0.6502], ["Sc", 0.9695, 0.1042, 0.467], ["Sc", 0.1779, 0.5881, 0.0019], ["O", 0.1982, 0.3909, 0.3694], ["Sc", 0.4021, 0.6147, 0.1575], ["O", 0.7317, 0.3589, 0.358], ["O", 0.6749, 0.6286, 0.2332], ["Sc", 0.8212, 0.2297, 0.2516], ["Sc", 0.5343, 0.8192, 0.6341], ["Sc", 0.3693, 0.0785, 0.8671], ["O", 0.008, 0.0931, 0.8803], ["O", 0.3415, 0.6221, 0.9376], ["O", 0.3278, 0.1544, 0.39], ["O", 0.9086, 0.9395, 0.5463], ["O", 0.5244, 0.3968, 0.5361], ["O", 0.51, 0.6669, 0.5225], ["O", 0.7225, 0.5058, 0.9293], ["Sc", 0.9381, 0.7311, 0.9663], ["O", 0.2237, 0.1888, 0.8953], ["Sc", 0.8562, 0.6464, 0.2769], ["O", 0.957, 0.6846, 0.5533], ["O", 0.182, 0.5474, 0.7166], ["O", 0.5302, 0.9214, 0.794], ["Sc", 0.7976, 0.3506, 0.9655], ["Sc", 0.4674, 0.0263, 0.3566], ["O", 0.214, 0.2492, 0.1677], ["O", 0.4716, 0.1684, 0.7344], ["O", 0.0722, 0.866, 0.7709], ["Sc", 0.6469, 0.1373, 0.7843], ["Mg", 0.8787, 0.3063, 0.6758], ["O", 0.9718, 0.6188, 0.8259], ["O", 0.1134, 0.757, 0.0233], ["Sc", 0.1481, 0.1931, 0.7267], ["Sc", 0.208, 0.8345, 0.1716], ["Sc", 0.6271, 0.4453, 0.2289], ["Mg", 0.8014, 0.7746, 0.5515], ["Mg", 0.0451, 0.4638, 0.7981], ["Sc", 0.3747, 0.1234, 0.5704], ["O", 0.5481, 0.1121, 0.5028], ["O", 0.2514, 0.0591, 0.6871], ["O", 0.7077, 0.0706, 0.9535], ["O", 0.0168, 0.4071, 0.6037], ["Mg", 0.2868, 0.3254, 0.9872], ["O", 0.523, 0.1658, 0.2482], ["O", 0.7922, 0.0636, 0.183], ["Sc", 0.1022, 0.9434, 0.9389], ["Mg", 0.4456, 0.3428, 0.6965], ["O", 0.788, 0.1116, 0.4126], ["O", 0.3718, 0.3967, 0.849], ["O", 0.8749, 0.8161, 0.3284], ["Mg", 0.0684, 0.6984, 0.6903], ["Mg", 0.1657, 0.5787, 0.3336], ["O", 0.4626, 0.0494, 0.0146], ["Sc", 0.0838, 0.3551, 0.2479], ["Sc", 0.1877, 0.4317, 0.5514], ["O", 0.1282, 0.9897, 0.119], ["Mg", 0.3083, 0.7566, 0.453], ["O", 0.2698, 0.5776, 0.4828], ["O", 0.7486, 0.6215, 0.4492], ["O", 0.7291, 0.2145, 0.6386], ["O", 0.0926, 0.0026, 0.3907], ["O", 0.5427, 0.5394, 0.073], ["Sc", 0.5745, 0.1801, 0.0712], ["O", 0.6382, 0.2823, 0.8962], ["Sc", 0.7574, 0.9533, 0.316], ["O", 0.7704, 0.7359, 0.9014], ["Sc", 0.596, 0.7336, 0.3703], ["Mg", 0.0529, 0.2522, 0.9605], ["O", 0.5297, 0.5105, 0.7502], ["Sc", 0.1938, 0.0819, 0.2636], ["Sc", 0.691, 0.8934, 0.8815], ["O", 0.7034, 0.3178, 0.1259], ["O", 0.4445, 0.3093, 0.068], ["Sc", 0.2527, 0.8802, 0.6924], ["O", 0.1706, 0.7949, 0.5652], ["Mg", 0.4785, 0.9097, 0.1296], ["Mg", 0.9433, 0.9944, 0.7246], ["O", 0.5869, 0.9021, 0.2711], ["Mg", 0.792, 0.6001, 0.7895], ["O", 0.283, 0.9199, 0.8828], ["Sc", 0.6307, 0.5518, 0.6035], ["O", 0.9249, 0.251, 0.0823], ["O", 0.5786, 0.8058, 0.0099], ["O", 0.9327, 0.332, 0.8414], ["O", 0.1572, 0.7556, 0.3253], ["Sc", 0.3775, 0.2844, 0.2533], ["O", 0.6881, 0.7118, 0.6808], ["O", 0.4592, 0.4428, 0.2862], ["Sc", 0.6426, 0.2655, 0.4871], ["O", 0.9908, 0.2292, 0.3279], ["O", 0.1296, 0.4193, 0.9625], ["O", 0.4263, 0.6901, 0.3168], ["O", 0.2295, 0.5538, 0.1664], ["Sc", 0.9, 0.5217, 0.5099], ["O", 0.3825, 0.748, 0.7324], ["O", 0.9855, 0.5225, 0.3319], ["Mg", 0.7299, 0.0284, 0.5641], ["O", 0.9144, 0.906, 0.9807], ["O", 0.3946, 0.9176, 0.5344], ["Sc", 0.4174, 0.7989, 0.912], ["O", 0.332, 0.9607, 0.249], ["O", 0.7597, 0.9913, 0.736], ["O", 0.361, 0.7827, 0.0934], ["Sc", 0.0385, 0.8347, 0.4461], ["O", 0.9942, 0.1563, 0.637], ["Sc", 0.6869, 0.6536, 0.0417], ["Sc", 0.8734, 0.0691, 0.0226], ["O", 0.8695, 0.6385, 0.101]]}, "structure_after_r2scan": {"lattice_angstrom": [[10.683, 0.477, 0.103], [0.477, 11.507, 0.37], [0.103, 0.37, 11.233]], "sites_fractional": [["Sc", 0.3486, 0.5747, 0.788], ["Mg", 0.4101, 0.4736, 0.4144], ["Sc", 0.5774, 0.4422, 0.9096], ["O", 0.2666, 0.2852, 0.6385], ["O", 0.639, 0.911, 0.4862], ["O", 0.7857, 0.4908, 0.6429], ["Sc", 0.9531, 0.1076, 0.476], ["Sc", 0.1335, 0.5953, 0.0352], ["O", 0.2377, 0.3806, 0.3736], ["Sc", 0.3933, 0.609, 0.1268], ["O", 0.7506, 0.3636, 0.3452], ["O", 0.7106, 0.6195, 0.2077], ["Sc", 0.8257, 0.2288, 0.2429], ["Sc", 0.5258, 0.8299, 0.6335], ["Sc", 0.3774, 0.0699, 0.8677], ["O", 0.0169, 0.0977, 0.8959], ["O", 0.3127, 0.6294, 0.9506], ["O", 0.3093, 0.1357, 0.3985], ["O", 0.8923, 0.939, 0.5476], ["O", 0.5157, 0.4158, 0.5605], ["O", 0.4856, 0.7036, 0.5016], ["O", 0.7608, 0.513, 0.9255], ["Sc", 0.9431, 0.7573, 0.9227], ["O", 0.2391, 0.1972, 0.9114], ["Sc", 0.8786, 0.6649, 0.2452], ["O", 0.9542, 0.6828, 0.5398], ["O", 0.192, 0.5309, 0.7048], ["O", 0.514, 0.9092, 0.7994], ["Sc", 0.8423, 0.3512, 0.954], ["Sc", 0.4591, 0.9968, 0.3849], ["O", 0.2038, 0.2423, 0.1778], ["O", 0.4809, 0.1699, 0.7498], ["O", 0.0569, 0.8625, 0.7876], ["Sc", 0.6657, 0.1672, 0.774], ["Mg", 0.8731, 0.3256, 0.6633], ["O", 0.9808, 0.6235, 0.8131], ["O", 0.1067, 0.78, 0.0399], ["Sc", 0.1121, 0.1926, 0.7647], ["Sc", 0.2017, 0.8473, 0.1819], ["Sc", 0.628, 0.4443, 0.222], ["Mg", 0.7851, 0.7843, 0.5245], ["Mg", 0.0685, 0.4681, 0.8204], ["Sc", 0.3573, 0.1282, 0.579], ["O", 0.533, 0.1351, 0.5085], ["O", 0.2454, 0.0642, 0.7149], ["O", 0.6985, 0.0936, 0.9456], ["O", 0.008, 0.3963, 0.5538], ["Mg", 0.3004, 0.3342, 0.9836], ["O", 0.52, 0.1136, 0.2548], ["O", 0.7668, 0.0757, 0.1741], ["Sc", 0.1006, 0.9383, 0.9468], ["Mg", 0.426, 0.3322, 0.7013], ["O", 0.7773, 0.1166, 0.3993], ["O", 0.4021, 0.4052, 0.8519], ["O", 0.864, 0.8225, 0.3287], ["Mg", 0.0734, 0.6846, 0.6735], ["Mg", 0.1646, 0.5873, 0.334], ["O", 0.4731, 0.0415, 0.0187], ["Sc", 0.0953, 0.3579, 0.2773], ["Sc", 0.1846, 0.4261, 0.5552], ["O", 0.1189, 0.0116, 0.1182], ["Mg", 0.3004, 0.7307, 0.4793], ["O", 0.2656, 0.5688, 0.4756], ["O", 0.7321, 0.632, 0.4381], ["O", 0.7381, 0.2277, 0.6132], ["O", 0.0746, 0.9971, 0.3949], ["O", 0.5537, 0.5398, 0.0551], ["Sc", 0.581, 0.1603, 0.0887], ["O", 0.7007, 0.3126, 0.8534], ["Sc", 0.7344, 0.9629, 0.3139], ["O", 0.7669, 0.7503, 0.8787], ["Sc", 0.5879, 0.7032, 0.3413], ["Mg", 0.1104, 0.1795, 0.039], ["O", 0.5431, 0.5604, 0.7706], ["Sc", 0.1817, 0.0822, 0.2832], ["Sc", 0.6767, 0.9135, 0.8939], ["O", 0.7044, 0.3213, 0.112], ["O", 0.4453, 0.2952, 0.0898], ["Sc", 0.2402, 0.8914, 0.6978], ["O", 0.1633, 0.8007, 0.5748], ["Mg", 0.4724, 0.9077, 0.1361], ["Mg", 0.9275, 0.9855, 0.7153], ["O", 0.5821, 0.8726, 0.2727], ["Mg", 0.7929, 0.6143, 0.7725], ["O", 0.2803, 0.9191, 0.8961], ["Sc", 0.6125, 0.5682, 0.5997], ["O", 0.9355, 0.2352, 0.0801], ["O", 0.5794, 0.8013, 0.0142], ["O", 0.9735, 0.3331, 0.8121], ["O", 0.1573, 0.7566, 0.3312], ["Sc", 0.3838, 0.2542, 0.2633], ["O", 0.683, 0.721, 0.6565], ["O", 0.507, 0.3517, 0.3289], ["Sc", 0.6293, 0.2807, 0.4678], ["O", 0.0015, 0.2225, 0.3324], ["O", 0.1378, 0.4383, 0.9784], ["O", 0.4782, 0.5819, 0.2881], ["O", 0.2275, 0.5496, 0.1781], ["Sc", 0.8906, 0.5324, 0.4943], ["O", 0.3676, 0.7512, 0.7367], ["O", 0.9937, 0.5306, 0.3203], ["Mg", 0.7045, 0.044, 0.5601], ["O", 0.8844, 0.9164, 0.972], ["O", 0.3793, 0.9416, 0.5558], ["Sc", 0.4154, 0.7924, 0.9135], ["O", 0.3235, 0.9489, 0.2664], ["O", 0.7417, 0.0049, 0.736], ["O", 0.3626, 0.7804, 0.1107], ["Sc", 0.0266, 0.8385, 0.4472], ["O", 0.99, 0.14, 0.6448], ["Sc", 0.7035, 0.6509, 0.0264], ["Sc", 0.8654, 0.0751, 0.0199], ["O", 0.9194, 0.6467, 0.0733]]}, "run_times": ["r²SCAN and HSE06 on the channel's crystal in our DFT code (4 atoms): 11 s on 16 vCPUs (Intel Xeon).", "melt and quench of the insulator on the channel with PET-MAD, 10 runs (297 atoms): 873 to 1,787 s each on 16 vCPUs (AMD EPYC, Intel Xeon).", "r²SCAN relaxation of the stack in our DFT code, 10 runs (387 atoms): 473 to 707 s each on 16 vCPUs (Intel Xeon).", "melt, quench and vibrations of the glass with PET-MAD, on its energy's gradient, 6 runs (113 atoms): 3,272 to 5,153 s each on 4 vCPUs (AMD EPYC, Intel Xeon).", "r²SCAN relaxation of the glass in our DFT code, 6 runs (113 atoms): 91 to 219 s each on 16 vCPUs (AMD EPYC).", "levels of the glass in our DFT code, once with HSE06 and twice with dielectric-dependent PBE0, 6 runs (113 atoms): 243 to 772 s each on 16 vCPUs (AMD EPYC, Intel Xeon)."]}